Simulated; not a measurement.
{"formula": "Pb2HgO2I2", "space_group": "C2/m", "property": "lattice thermal conductivity", "of": {"temperature_K": 600}, "method": {"name": "the phonons' Boltzmann equation with three-phonon, four-phonon and isotope scattering, and wave-like tunnelling between branches, on forces from r²SCAN+rVV10", "program": "The DFT code, phono3py 4.13 and FourPhonon 1.3, with our own scripts for the force constants", "known_error": "In our test of r²SCAN+rVV10 near 300 K on 14 crystals of layers or chains, and none of molecules, it was typically a factor of 1.4 from the measured value, and mostly too high."}, "notes": ["The crystal is taken as perfectly ordered, and any mixing of its elements on one kind of site, as in a solid solution, would usually lower the conductivity, and greatly if their masses differ widely.", "The conductivity is a mean over directions, for the perfect lattice as it is at 0 K, whether or not that survives to this temperature.", "The force constants were fitted to the forces in 206 randomly displaced supercells, with Born charges found by perturbation theory with r²SCAN.", "The strongest bonds set the cubic forces' share, which says little of a loosely held atom.", "The carriers' medians are weighted by the heat that each mode carries, and that of the free path needn't be the product of the other two. These medians follow whichever modes still carry the heat, so more scattering can raise them.", "Branches are counted from the lowest at each wavevector.", "The phonons' mesh has 1,530 wavevectors, and a listed mode's share of the heat is that of all its equivalent wavevectors together. The modes nearest Γ also stand for the longer waves that the mesh misses, so their shares, and those of the lowest frequencies, depend on the mesh. The four-phonon rates are sampled at random, so the lifetime and share of a mode that is scattered mostly that way can be far off.", "Tunnelling between branches is in the conductivity, and is left out of the shares of the heat and of the medians.", "Wavevectors q are in the reciprocal axes of the conventional cell.", "The vibrations are calculated without spin–orbit coupling, which can shift them with such heavy atoms.", "The remaining notes are on the crystal's structure and ground state.", "The gap in r²SCAN+rVV10 is typically 20 to 30% too narrow, by our tests.", "With spin–orbit coupling a gap in r²SCAN+rVV10 is usually too narrow, so it needn't be nearer the real one than the gap without."], "caution": "Some of these results are doubtful; see the notes after them.", "structure": {"cell": {"a": 12.11, "b": 4.097, "c": 8.621, "beta": 123.05}, "sites": [["Pb", "4i", 0.19, 0, 0.7847], ["Hg", "2a", 0, 0, 0], ["O", "4i", 0.1895, 0, 0.056], ["I", "4i", 0.4264, 0, 0.6574]], "relaxed_in": "r²SCAN+rVV10", "starting_structure": "a calculated one, made by putting other elements into a structure from the Materials Project or the Crystallography Open Database and relaxing it with the learned potential PET-OMat"}, "values": {"conductivity_W_per_m_K": 0.7, "conductivity_by_axis_W_per_m_K": {"a": 0.97, "b": null, "c": null}, "principal_conductivities_W_per_m_K": [null, null, 0.97], "isotopically_pure_conductivity_W_per_m_K": 0.7, "conductivity_in_100_nm_grains_W_per_m_K": 0.63, "frequency_below_which_heat_is_carried_in_100_nm_grains_cm-1": {"50%": 37, "90%": 102}, "percent_of_heat_by_the_lowest_three_branches_in_100_nm_grains": 67, "lattice_thermal_diffusivity_mm2_per_s": 0.44, "isochoric_heat_capacity_MJ_per_m3_K": 1.58, "heat_carriers": {"median_free_path_nm": 4.7, "median_speed_km_per_s": 1.3, "median_lifetime_ps": 3.9, "percent_of_heat_capacity_that_carries_half_the_heat": 2.6}, "frequency_below_which_heat_is_carried_cm-1": {"50%": 34, "90%": 95}, "percent_of_heat_by_frequency_cm-1": {"0 to 50": 70, "50 to 100": 21, "100 to 150": 2, "150 to 200": 0, "200 to 250": 1, "250 to 300": 2, "over 300": 5}, "percent_of_heat_by_branch": {"1": 20, "2": 21, "3": 30, "4": 2, "5": 3, "6": 1, "7 to 21": 23}, "modes_that_carry_the_most_heat": [{"branch": 3, "at": "q = (0, 1/17, 0)", "equivalent_wavevectors": 2, "frequency_cm-1": 13, "speed_km_per_s": 2.6, "lifetime_ps": 34, "percent_of_heat": 2.1}, {"branch": 3, "at": "q = (1/5, 0, −1/9)", "equivalent_wavevectors": 2, "frequency_cm-1": 19, "speed_km_per_s": 3.3, "lifetime_ps": 15, "percent_of_heat": 1.8}, {"branch": 3, "at": "q = (1/5, 1/17, −1/9)", "equivalent_wavevectors": 4, "frequency_cm-1": 21, "speed_km_per_s": 3.0, "lifetime_ps": 11, "percent_of_heat": 1.7}, {"branch": 1, "at": "q = (0, 1/17, 1/9)", "equivalent_wavevectors": 4, "frequency_cm-1": 9, "speed_km_per_s": 1.3, "lifetime_ps": 50, "percent_of_heat": 1.3}, {"branch": 3, "at": "q = (1/5, 0, 0)", "equivalent_wavevectors": 2, "frequency_cm-1": 20, "speed_km_per_s": 3.1, "lifetime_ps": 12, "percent_of_heat": 1.2}, {"branch": 2, "at": "q = (1/5, 1/17, −1/9)", "equivalent_wavevectors": 4, "frequency_cm-1": 13, "speed_km_per_s": 1.6, "lifetime_ps": 26, "percent_of_heat": 1.2}, {"branch": 3, "at": "q = (1/5, 1/17, 0)", "equivalent_wavevectors": 4, "frequency_cm-1": 23, "speed_km_per_s": 2.8, "lifetime_ps": 8.2, "percent_of_heat": 1.1}, {"branch": 3, "at": "q = (0, 0, 1/9)", "equivalent_wavevectors": 2, "frequency_cm-1": 11, "speed_km_per_s": 2.1, "lifetime_ps": 25, "percent_of_heat": 1.1}], "heat_capacity_weighted_anharmonic_linewidth_percent_of_frequency": 7.9, "cubic_forces_at_classical_thermal_displacements_percent_of_harmonic": 29, "four_phonon_percent_of_heat_carrying_phonons_scattering": 22, "tunnelling_percent_of_conductivity": 19}, "ground_state": {"method": "r²SCAN+rVV10", "program": "dft", "energy_above_hull_meV_per_atom": 0, "magnetic_order": "none"}, "notes_on_the_results": {"notes": ["The direction of the lowest principal value lies 2° from the normal to a and b.", "The lowest value by direction isn't settled, since much of it is tunnelling between modes, which this method overestimates across weakly bound layers or chains. So only the highest counts as a value.", "The conductivity would be 29% higher without four-phonon scattering, and 1% lower in the relaxation-time approximation.", "Our own correction for the longest sound waves, which phono3py's mesh samples poorly, gives 7% of the conductivity.", "The grains' walls are taken to scatter every phonon. The conductivity in grains includes 0.13 W/(m K) of tunnelling, which was calculated again with the walls' scattering added to the modes' widths.", "Tunnelling isn't calculated again for the mean values without four-phonon scattering and with one isotope of each element, but is held at 0.13 W/(m K).", "By the fitted force constants, the lowest optical mode at Γ is 47 cm⁻¹, moving the atoms mostly along b, with 53% of its kinetic energy on Pb, 28% on I and 19% on Hg; and the lowest mode of the waves that double the cell, at q = (0, 0, 1/2), is 21 cm⁻¹, moving the atoms mostly along b, with 64% of its kinetic energy on Pb, 21% on Hg and 12% on I. Under 40 cm⁻¹ the fit can be off by tens of cm⁻¹, and can hide a weak instability. A mode can be low because its atoms are heavy, so these shares needn't show which atom is held most loosely.", "At 600 K its phonons are strongly damped. Heat then also shifts their frequencies, which is left out, and can change the value by a third or more.", "A separate calculation of its harmonic spectrum, by frozen waves, found no imaginary mode at its own wavevectors."]}, "run_times": {"this_property": ["Drawing of randomly displaced supercells: 1 s on 4 vCPUs (AMD EPYC).", "r²SCAN+rVV10 single point, 174 runs: from 11 s (21 atoms, 2×2×2 k-mesh) to 52 s (28 atoms, 2×2×2 k-mesh) on 4 vCPUs (Intel Xeon), summing to 77 min.", "r²SCAN+rVV10 single point, 36 runs (35 atoms): from 7 s to 21 s (both of those: 2×2×2 k-mesh) on 16 vCPUs, summing to 7.9 min.", "r²SCAN DFPT permittivity and Born charges with their ground state (7 atoms, 108 k-points, further k-points of its own for the field's response): 41 s on 16 vCPUs (Intel Xeon).", "phono3py and FourPhonon, phonon Boltzmann transport with three-phonon scattering and randomly sampled four-phonon processes, after a fit of force constants to given forces (7 atoms, 1,530 three-phonon q-points): 6.3 min on 16 vCPUs (Intel Xeon).", "Together these used 9.1 vCPU-hours."]}}